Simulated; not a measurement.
{"formula": "BeO", "space_group": "P6_3mc", "property": "phonon-limited carrier mobility", "of": {"carriers": "holes"}, "method": {"name": "Iterated Boltzmann equation with all phonons and electron–phonon matrix elements in PBEsol at the structure given, dipoles and quadrupoles included, on bands that our own script fitted to HSE06's, with spin–orbit coupling in the bands but not in the permittivities", "program": "ABINIT 10.8.3, and our DFT code for HSE06's bands", "known_error": "It leaves out defects, dopants, polarons and two-phonon scattering, and in our tests ten mobilities of crystals without oxygen came out 0.7 to 3.2 times those measured, and those of KTaO₃'s and anatase's electrons, which lie in bands of d states, five and eight times."}, "notes": ["The conductivity mass is the harmonic mean over three axes.", "Values without an axis are means over directions.", "The remaining notes are on the crystal's structure and ground state.", "The gap in r²SCAN is typically 20 to 30% too narrow, by our tests."], "caution": "Some of these results are doubtful; see the notes after them.", "structure": {"cell": {"a": 2.69, "c": 4.37}, "sites": [["Be", "2b", "1/3", "2/3", 0], ["O", "2b", "1/3", "2/3", 0.3777]], "relaxed_in": "r²SCAN", "starting_structure": "a measured one from the Crystallography Open Database"}, "values": {"drift_mobility_300K_cm2_per_V_s": 90, "drift_mobility_by_axis_300K_cm2_per_V_s": {"a": 57, "c": 160}, "weighted_mobility_300K_cm2_per_V_s": 270, "diffusion_coefficient_300K_cm2_per_s": 2.3, "momentum_relaxation_time_300K_fs": 90, "acoustic_branches_share_of_resistance_to_nearest_5_percent": null, "conductivity_mass_300K_in_electron_masses": 1.8, "conductivity_mass_by_axis_300K_in_electron_masses": {"a": 2.7, "c": 1.0}, "density_of_states_mass_of_all_valleys_300K_in_electron_masses": 2.1, "effective_density_of_states_300K_1e19_per_cm3": 7.7, "modelled_seebeck_coefficient_at_1e18_per_cm3_300K_microvolt_per_K": 560, "modelled_highest_power_factor_300K_microwatt_per_cm_K2": 43, "electronic_permittivity": 2.9, "static_permittivity": 6.9, "highest_phonon_energy_meV": 137}, "measured": ["The measured static permittivity is 7.16, a mean over directions, by the two-terminal method (quoted by Shannon et al., American Mineralogist, 1992).", "A static permittivity can change greatly with temperature where a phonon is soft."], "ground_state": {"method": "r²SCAN", "program": "our DFT code", "energy_above_hull_meV_per_atom": 0, "magnetic_order": "none"}, "notes_on_the_results": {"notes": ["Along at least one direction, the mobility isn't converged.", "The power factor isn't converged with the carriers' mesh of wavevectors.", "The holes lie in one valley at Γ. The band nearest the gap holds 81% of the holes, and the next bands hold the rest.", "The acoustic phonons (the three lowest branches) cause about 20% of the resistance, as found by a run with them alone.", "The permittivities are PBEsol's, with its gap widened by 1.98 eV, as much as HSE06 widens it between PBEsol's edges. 1/ε∞ − 1/ε₀, together with the polar phonons' energy, sets how strongly those of long wavelength scatter. At shorter wavelengths the scattering keeps more of PBEsol's own screening.", "The Seebeck coefficient and the power factor are from a model with these carriers alone, in which the conductivity is a power of the energy, fitted to the Boltzmann equation's solution. The power factor is the highest within the doping that the model covers, at about 10²⁰ per cm³. The model leaves out scattering by dopants, screening by their carriers, and phonon drag. In our tests on 19 samples of seven crystals, within the doping that it covers, it gave 0.3 to 1.4 times the measured Seebeck coefficients, and typically 0.8 times. It gave 1.2 to 6 times four measured power factors. Whether a crystal with so wide a gap can be doped that far isn't calculated. With a third as many wavevectors the power factor is 28% higher, so it isn't converged. On that mesh the mobility changes the other way, so the difference comes from the model's fitted exponent or the density-of-states mass.", "With PBEsol's own bands (conductivity mass 2 mₑ) and electronic permittivity (3.1), the mobility would be about 0.79 times as high. With a third as many wavevectors for the carriers, the mobility is 17% lower, so a finer mesh would probably raise it further. That is for the mean. The coarser mesh gives 59 in the basal plane and 110 along c, so the mobility isn't converged along c. That coarser mesh, or one like it, gave the acoustic phonons' share and the values on PBEsol's own bands, which may be far off, so the share isn't among the values."]}, "run_times": {"this_property": ["ABINIT, PBEsol search for band valleys with its ground state (4 atoms, bands with spin–orbit coupling): 1.7 min on 32 vCPUs (AMD EPYC).", "ABINIT, PBEsol DFPT electron–phonon coupling with its ground state and iterative Boltzmann mobilities (4 atoms, 144-point q-mesh, k-meshes up to 42×42×26 near the band edge, bands with spin–orbit coupling): 19 min on 60 vCPUs (Intel Xeon)."]}}